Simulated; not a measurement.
{"formula": "Mg2ZrIr3", "space_group": "Cmmm", "property": "orbital make-up of the electronic states", "method": {"name": "r²SCAN, with Löwdin's projections of the states", "program": "our DFT code", "known_error": "In our tests on 61 crystals, our DFT code and VASP agreed within 0.05 eV on a centre and 1 point on a share nine times in ten, but another choice of orbitals often changes a share by 10 to 60% of itself, and typically moves a centre by 0.1 eV, or by 0.3 for an early metal's d and 0.7 for a metal's p."}, "notes": ["Our DFT code projects the states on free atoms' orbitals, made orthogonal by Löwdin's method, and our own script averages over energy, so counts and shares are approximate.", "A shell's centre is the mean energy of the middle 80% of its filled states, over all its element's atoms, and its marks are the means around their 10% and 90% points. Its count includes its share of the bonds, so a formally empty shell has one too.", "Energies are from the Fermi level, and states are counted down to −12 eV, or −17 for Zr 4d. A shell may have gaps between its marks, so its centre is a mean and needn't be a level. Weight in a distant band can pull a mark far out, and the centre too.", "Densities of states are of both spins, and are converged to about 5%, except beside narrow peaks and in dips. Those at the Fermi level are averaged over about 0.1 eV, so beside a steep edge they take in its tail.", "The rest of the states lies in shells that aren't named, such as most elements' outer s, or in no orbital, as between the atoms. Most metals' empty p shells aren't projected on, so their neighbours' counts and shares take in part of that weight.", "These states are calculated without spin–orbit coupling, which would split Ir 5d."], "values": {"filled_shells": {"Zr 4d": {"electrons_per_atom": 3.1, "centre_eV": -3.14, "lower_mark_eV": -4.9, "upper_mark_eV": -0.9}, "Ir 5d": {"electrons_per_atom": 8.3, "centre_eV": -2.55, "lower_mark_eV": -4.3, "upper_mark_eV": -1.1}}, "states_at_the_fermi_level_per_eV_per_atom": 0.25, "mean_states_per_eV_per_atom_in_ranges_from_the_fermi_level": {"−1.5 to 0 eV": 0.78, "−0.3 to 0 eV": 0.3, "0 to 0.3 eV": 0.23, "0 to 1.5 eV": 0.29}, "shares_at_the_fermi_level_percent": {"Ir 5d": 47, "Zr 4d": 14, "the rest": 39}, "states_at_the_fermi_level_per_eV_per_atom_of_its_element": {"Zr 4d": 0.22, "Ir 5d": 0.24}}, "structure": {"cell": {"a": 4.49, "b": 13.444, "c": 6.261}, "sites": [["Mg", "2a", 0, 0, 0], ["Mg", "2d", 0, 0, 0.5], ["Mg", "4i", 0, 0.3321, 0], ["Zr", "4j", 0, 0.3383, 0.5], ["Ir", "4l", 0, 0.5, 0.2414], ["Ir", "8n", 0, 0.1669, 0.246]], "relaxed_in": "r²SCAN", "starting_structure": "a calculated one from the Alexandria database"}, "ground_state": {"method": "r²SCAN", "program": "our DFT code", "energy_above_hull_meV_per_atom": 0, "magnetic_order": "none"}, "notes_on_the_results": {"notes": ["Within 1.5 eV of the Fermi level the density of states, per eV and atom and averaged over about 0.1 eV, is highest (1.67) at the lower end of that range. Within 1.5 eV of the Fermi level it is lowest (0.14) at +0.85 eV."]}, "run_times": {"this_property": ["Our DFT code, r²SCAN single point with density of states (12 atoms, 384 k-points, 2,816-point k-mesh for the density of states): 42 s on 16 vCPUs (AMD EPYC)."]}}